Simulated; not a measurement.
{"formula": "HfCr2Ga4", "space_group": "I4/mmm", "property": "band gap", "method": {"name": "HSE06, without phonons or spin–orbit coupling", "program": "dft", "known_error": "In our tests HSE06 closed several narrow gaps, of up to 0.3 eV, and an optical one of 0.75 eV. A zero can also be false where the real crystal has a lower symmetry."}, "notes": ["The remaining notes are on the crystal's structure and ground state.", "r²SCAN puts the magnetic metals Cr, Fe and Co too low in energy beside many of their compounds, so one that has been made can seem unstable, most of all where that element is among its competing phases.", "r²SCAN can give a metal moments that are too large, or that the real one lacks, and can choose the wrong order."], "structure": {"cell": {"a": 6.484, "c": 5.185}, "sites": [["Hf", "2a", 0, 0, 0], ["Cr", "4d", 0, 0.5, 0.25], ["Ga", "8h", 0.3045, 0.3045, 0]], "relaxed_in": "r²SCAN", "starting_structure": "a calculated one from the Alexandria database"}, "values": {"band_gap_eV": 0.0}, "ground_state": {"method": "r²SCAN", "program": "dft", "energy_above_hull_meV_per_atom": 61, "band_gap_eV": 0.0, "band_gap_with_spin_orbit_eV": 0.0, "magnetic_order": "antiferromagnetic"}, "notes_on_the_results": {"notes": ["The valence and conduction bands overlap, by at least 0.65 eV."]}, "run_times": {"this_property": ["HSE06 single point with band energies (14 atoms, 108 k-points, bands at 6 k-points, spin-polarised): 1.7 min on 16 vCPUs (AMD EPYC).", "HSE06 single point (14 atoms, 108 k-points, spin-polarised): 59 s on 16 vCPUs (AMD EPYC).", "Together these used 43 vCPU-minutes."]}}